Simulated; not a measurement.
{"material": "amorphous MgO on SiGe", "family": "amorphous insulators on silicon, germanium and other cubic channels", "design": {"channel": "SiGe", "host": "Mg", "guest": null, "share": 0.3, "nitrogen": 0}, "what": "one periodic stack of amorphous MgO and SiGe(001), with two interfaces", "formula": "Mg76Ge44O92Si44", "method": "A stack is periodic, with two abrupt interfaces on SiGe(001), and has no native oxide, interlayer, hydrogen or fixed charge. The insulator has just enough extra anions to take the electrons of the faces' cut bonds. The channel is an unstrained, ordered cell of eight atoms, and not a random alloy. The insulator was melted and quenched between the faces by the learned potential PET-MAD, with every mass set to 25 u, under restraints that keep the channel whole, its back bonds free of anions, the anions apart and the film unpolarised. Then r²SCAN relaxed it for up to about eight steps at one k-point, with the channel's inner planes held, and lined up the two sides by the potentials at their atoms. The insulator's edges are medians over 6 cells of the glass alone, which PET-MAD quenched and r²SCAN relaxed. They are from PBE0 with 1/ε∞ of exact exchange, in one snapshot of PET-MAD's zero-point and 300 K vibrations. The channel's edges are HSE06's at r²SCAN's lattice, with the valence edge raised as spin–orbit coupling raises r²SCAN's. The code is our DFT code, but for the channel's lattice and spin–orbit shift and the glass's ε∞, which are VASP's.", "check_against_measurements": {"summary": "This method failed its check, against internal photoemission from one group on 12 channels and photoemission from seven groups on silicon. Between channels, a change in the insulator's conduction edge over the channel's valence edge was 0.68 eV off (root mean square), where 0.5 was allowed and predicting no change gives 0.70. A change of insulator was 0.69 eV off for electrons, against 0.64, and 0.87 for holes, against 0.92. Without silica, both were about twice as far off as predicting no change. Against internal photoemission, the conduction edges of insulators other than silica lay 0.5 eV too low on silicon, on average, and 0.5 eV too high on germanium. Barriers for holes were 0.7 eV too high on average, and Al₂O₃'s and HfO₂'s on silicon 0.9 to 2.3 eV too high. Nine of the alloy channels weren't compared, SiGe among them. The channel's gap, which the barrier for electrons subtracts, is unchecked, as are the density, the permittivity and the bonds.", "properties": {}}, "caveats": ["The potential feels no long-range field, and it sets where the ions near the interface end up, and so the interface's dipole. Melting eight pairs again in r²SCAN moved their mean barriers by up to 0.7 eV, and the standard errors leave that out.", "A stack has a gap if r²SCAN gives it over 0.3 eV at its one k-point. The others are averaged in, and the mean is unsound if they are the majority.", "By our own rule, a cell is partly crystallised if its cations' strongest Bragg peak is over half a perfect crystal's. Glassy ones have 0.15 to 0.4 of it, and some lie between.", "The hybrid's gaps of these glasses can miss those of real films by about 2 eV either way. Silica's is 9.9 eV against a measured 8.9 (Afanas'ev and Stesmans, 2000)."], "this_stack": {"electron_barrier_ev": 1.192, "hole_barrier_ev": 3.587, "r2scan_gap_at_one_k_point_ev": 1.017}, "mean_of_all_stacks": {"electron_barrier_ev": 1.804, "hole_barrier_ev": 2.976, "percent_with_a_gap": 90.0}, "partly_crystallised": false, "strongest_bragg_peak_of_the_cations": 0.16, "mean_atom_of_the_channel_faces": {"bonds_to_insulator_anions": 2.125, "bonds_to_insulator_cations": 0.125, "bonds_along_the_face": 0.0, "share_with_under_four_bonds": 0.0}, "largest_force_left_ev_angstrom": 0.103, "quench_ps": 14.4, "structure_from_learned_potential": {"lattice_angstrom": [[11.106, 0.0, 0.0], [0.0, 11.106, 0.0], [0.0, 0.0, 31.933]], "sites_fractional": [["Si", 0.9787, 0.975, 0.4282], ["Ge", 0.2632, 0.2768, 0.4385], ["Si", 0.9794, 0.4737, 0.4365], ["Ge", 0.2692, 0.7628, 0.4344], ["Si", 0.4761, 0.9816, 0.4349], ["Ge", 0.7797, 0.2492, 0.4366], ["Si", 0.4944, 0.4758, 0.4323], ["Ge", 0.7674, 0.7663, 0.433], ["Si", 0.1213, 0.3786, 0.3923], ["Ge", 0.3751, 0.1284, 0.3941], ["Si", 0.1205, 0.8645, 0.3908], ["Ge", 0.3871, 0.6223, 0.3917], ["Si", 0.6288, 0.3623, 0.3927], ["Ge", 0.8835, 0.1206, 0.3865], ["Si", 0.6192, 0.8776, 0.3915], ["Ge", 0.8799, 0.6162, 0.3923], ["Si", 0.0077, 0.252, 0.3472], ["Ge", 0.2445, 0.0012, 0.3496], ["Si", 0.0004, 0.7433, 0.3478], ["Ge", 0.2478, 0.5037, 0.3489], ["Si", 0.5027, 0.2461, 0.3488], ["Ge", 0.7433, 0.001, 0.3471], ["Si", 0.5052, 0.7497, 0.3477], ["Ge", 0.744, 0.4979, 0.3489], ["Si", 0.1223, 0.125, 0.3043], ["Ge", 0.3778, 0.375, 0.3043], ["Si", 0.1223, 0.625, 0.3043], ["Ge", 0.3778, 0.875, 0.3043], ["Si", 0.6223, 0.125, 0.3043], ["Ge", 0.8778, 0.375, 0.3043], ["Si", 0.6223, 0.625, 0.3043], ["Ge", 0.8778, 0.875, 0.3043], ["Si", 0.0027, 0.0, 0.2608], ["Ge", 0.2472, 0.25, 0.2608], ["Si", 0.0027, 0.5, 0.2608], ["Ge", 0.2472, 0.75, 0.2608], ["Si", 0.5027, 0.0, 0.2608], ["Ge", 0.7472, 0.25, 0.2608], ["Si", 0.5027, 0.5, 0.2608], ["Ge", 0.7472, 0.75, 0.2608], ["Si", 0.1223, 0.375, 0.2174], ["Ge", 0.3778, 0.125, 0.2174], ["Si", 0.1223, 0.875, 0.2174], ["Ge", 0.3778, 0.625, 0.2174], ["Si", 0.6223, 0.375, 0.2174], ["Ge", 0.8778, 0.125, 0.2174], ["Si", 0.6223, 0.875, 0.2174], ["Ge", 0.8778, 0.625, 0.2174], ["Si", 0.0027, 0.25, 0.1739], ["Ge", 0.2472, 0.0, 0.1739], ["Si", 0.0027, 0.75, 0.1739], ["Ge", 0.2472, 0.5, 0.1739], ["Si", 0.5027, 0.25, 0.1739], ["Ge", 0.7472, 0.0, 0.1739], ["Si", 0.5027, 0.75, 0.1739], ["Ge", 0.7472, 0.5, 0.1739], ["Si", 0.1223, 0.125, 0.1304], ["Ge", 0.3778, 0.375, 0.1304], ["Si", 0.1223, 0.625, 0.1304], ["Ge", 0.3778, 0.875, 0.1304], ["Si", 0.6223, 0.125, 0.1304], ["Ge", 0.8778, 0.375, 0.1304], ["Si", 0.6223, 0.625, 0.1304], ["Ge", 0.8778, 0.875, 0.1304], ["Si", 0.0036, 0.0064, 0.0851], ["Ge", 0.2473, 0.2473, 0.0858], ["Si", 0.0085, 0.4989, 0.0874], ["Ge", 0.2488, 0.7503, 0.0849], ["Si", 0.5082, 0.9959, 0.0831], ["Ge", 0.7533, 0.2449, 0.0845], ["Si", 0.5041, 0.5013, 0.0887], ["Ge", 0.7461, 0.7534, 0.0869], ["Si", 0.1096, 0.3622, 0.0427], ["Ge", 0.3924, 0.1325, 0.0404], ["Si", 0.1312, 0.894, 0.0406], ["Ge", 0.4031, 0.6413, 0.0443], ["Si", 0.6271, 0.3789, 0.0453], ["Ge", 0.8946, 0.135, 0.0361], ["Si", 0.6263, 0.8645, 0.037], ["Ge", 0.8936, 0.6421, 0.0467], ["Si", 0.0248, 0.208, 0.9767], ["Ge", 0.2484, 0.036, 0.9925], ["Si", 0.9947, 0.7853, 0.9995], ["Ge", 0.2718, 0.4832, 0.0157], ["Si", 0.4879, 0.2888, 0.9992], ["Ge", 0.7765, 0.9806, 0.9971], ["Si", 0.5603, 0.7386, 0.9787], ["Ge", 0.7506, 0.5236, 0.0074], ["O", 0.0642, 0.5425, 0.8944], ["O", 0.0163, 0.2416, 0.5421], ["Mg", 0.0312, 0.5381, 0.9544], ["O", 0.5522, 0.5162, 0.4761], ["O", 0.837, 0.9537, 0.8737], ["Mg", 0.9398, 0.584, 0.532], ["Mg", 0.0884, 0.2813, 0.7225], ["Mg", 0.2176, 0.1034, 0.5932], ["O", 0.2353, 0.0162, 0.5404], ["Mg", 0.5949, 0.1279, 0.9143], ["Mg", 0.365, 0.7067, 0.5356], ["Mg", 0.6618, 0.6225, 0.623], ["O", 0.8412, 0.515, 0.9591], ["O", 0.3945, 0.8702, 0.8156], ["O", 0.8445, 0.474, 0.728], ["O", 0.5619, 0.1232, 0.6757], ["O", 0.2158, 0.6003, 0.8215], ["Mg", 0.4149, 0.4947, 0.5944], ["Mg", 0.4482, 0.4062, 0.5119], ["O", 0.4224, 0.7738, 0.966], ["Mg", 0.3352, 0.2609, 0.8535], ["Mg", 0.9263, 0.6193, 0.7429], ["Mg", 0.1157, 0.8707, 0.5469], ["Mg", 0.7141, 0.8379, 0.7438], ["O", 0.1304, 0.3127, 0.7806], ["O", 0.7448, 0.2303, 0.8954], ["O", 0.4764, 0.8439, 0.6299], ["O", 0.2151, 0.5358, 0.9641], ["Mg", 0.8642, 0.3142, 0.5245], ["Mg", 0.9531, 0.8276, 0.9123], ["O", 0.7363, 0.0025, 0.7242], ["Mg", 0.4095, 0.9834, 0.5323], ["O", 0.849, 0.7029, 0.8845], ["Mg", 0.7326, 0.0876, 0.6694], ["O", 0.7904, 0.2445, 0.6947], ["Mg", 0.3106, 0.4257, 0.9269], ["Mg", 0.8604, 0.8741, 0.5761], ["Mg", 0.1866, 0.5411, 0.6838], ["O", 0.6973, 0.8337, 0.8058], ["O", 0.0668, 0.3932, 0.6743], ["O", 0.586, 0.0876, 0.7963], ["Mg", 0.6607, 0.5838, 0.5179], ["O", 0.8872, 0.8621, 0.9742], ["O", 0.9062, 0.9709, 0.7918], ["Mg", 0.689, 0.3993, 0.5792], ["O", 0.382, 0.3285, 0.7962], ["O", 0.7292, 0.9584, 0.5402], ["O", 0.2257, 0.2965, 0.8979], ["O", 0.2636, 0.2823, 0.589], ["O", 0.5288, 0.0187, 0.4803], ["Mg", 0.3995, 0.879, 0.9159], ["O", 0.129, 0.6827, 0.6488], ["O", 0.0193, 0.1167, 0.7237], ["O", 0.9489, 0.6659, 0.8031], ["Mg", 0.1189, 0.704, 0.7863], ["O", 0.7249, 0.0283, 0.9466], ["O", 0.1018, 0.6287, 0.7326], ["O", 0.542, 0.3075, 0.5493], ["Mg", 0.368, 0.6199, 0.8522], ["Mg", 0.1327, 0.7747, 0.6982], ["O", 0.0022, 0.886, 0.694], ["O", 0.7979, 0.4805, 0.5344], ["Mg", 0.6395, 0.326, 0.6696], ["Mg", 0.6877, 0.8993, 0.9033], ["O", 0.8006, 0.7184, 0.7121], ["O", 0.6361, 0.7673, 0.9354], ["O", 0.9957, 0.0936, 0.9454], ["Mg", 0.5999, 0.8564, 0.5857], ["O", 0.7401, 0.4598, 0.642], ["O", 0.3875, 0.3833, 0.4505], ["O", 0.9205, 0.3866, 0.8553], ["Mg", 0.2815, 0.1941, 0.7706], ["O", 0.5683, 0.6318, 0.6759], ["O", 0.7705, 0.1828, 0.4878], ["Mg", 0.3454, 0.8918, 0.7539], ["O", 0.087, 0.5116, 0.5561], ["Mg", 0.1458, 0.6842, 0.8725], ["Mg", 0.1608, 0.126, 0.909], ["O", 0.3801, 0.3838, 0.9845], ["O", 0.5289, 0.8492, 0.739], ["Mg", 0.2605, 0.7054, 0.9547], ["Mg", 0.9335, 0.1379, 0.587], ["O", 0.6932, 0.472, 0.8909], ["O", 0.0232, 0.0508, 0.4677], ["O", 0.3333, 0.4954, 0.7293], ["O", 0.5792, 0.5565, 0.5739], ["O", 0.746, 0.7769, 0.6125], ["O", 0.0651, 0.7288, 0.9577], ["Mg", 0.4099, 0.2202, 0.6815], ["Mg", 0.0999, 0.6534, 0.592], ["O", 0.5322, 0.973, 0.8904], ["Mg", 0.555, 0.0368, 0.7361], ["O", 0.3744, 0.065, 0.7388], ["Mg", 0.2319, 0.4626, 0.7792], ["Mg", 0.6247, 0.8759, 0.5013], ["O", 0.4964, 0.6099, 0.8083], ["O", 0.2954, 0.8519, 0.6922], ["Mg", 0.4608, 0.0278, 0.8372], ["Mg", 0.481, 0.778, 0.6859], ["O", 0.2448, 0.2295, 0.7019], ["Mg", 0.8518, 0.1279, 0.7424], ["Mg", 0.1144, 0.122, 0.5119], ["Mg", 0.7331, 0.6222, 0.9226], ["O", 0.3369, 0.5724, 0.6414], ["O", 0.0338, 0.5475, 0.4752], ["O", 0.5905, 0.416, 0.7209], ["Mg", 0.9296, 0.5631, 0.8538], ["O", 0.9923, 0.3276, 0.9467], ["Mg", 0.9892, 0.9978, 0.8439], ["Mg", 0.0674, 0.3618, 0.8893], ["Mg", 0.8655, 0.0228, 0.5044], ["O", 0.8669, 0.8938, 0.4497], ["O", 0.1684, 0.8736, 0.7734], ["O", 0.8869, 0.3679, 0.4537], ["O", 0.0788, 0.8546, 0.8634], ["Mg", 0.2979, 0.748, 0.631], ["O", 0.6408, 0.3886, 0.8059], ["O", 0.4945, 0.8226, 0.5362], ["O", 0.9793, 0.7434, 0.557], ["Mg", 0.4377, 0.2348, 0.5924], ["Mg", 0.4777, 0.4657, 0.7669], ["Mg", 0.2318, 0.9208, 0.8308], ["Mg", 0.8872, 0.3964, 0.6738], ["O", 0.3685, 0.8868, 0.4453], ["Mg", 0.5375, 0.2495, 0.8098], ["Mg", 0.5326, 0.7786, 0.798], ["O", 0.4349, 0.4764, 0.8851], ["Mg", 0.4486, 0.4998, 0.6818], ["Mg", 0.2618, 0.0404, 0.6912], ["O", 0.7093, 0.729, 0.4829], ["Mg", 0.0273, 0.9543, 0.7497], ["O", 0.4761, 0.348, 0.642], ["O", 0.8483, 0.001, 0.6343], ["O", 0.9797, 0.9939, 0.551], ["Mg", 0.4774, 0.0152, 0.6336], ["Mg", 0.5582, 0.3582, 0.9056], ["O", 0.7795, 0.2365, 0.5755], ["Mg", 0.8277, 0.3751, 0.9193], ["O", 0.5494, 0.253, 0.9551], ["Mg", 0.8473, 0.8285, 0.6648], ["Mg", 0.7656, 0.3153, 0.8416], ["Mg", 0.1515, 0.3501, 0.5492], ["O", 0.8294, 0.23, 0.7907], ["Mg", 0.1837, 0.5684, 0.509], ["Mg", 0.7404, 0.3551, 0.7532], ["O", 0.5095, 0.0682, 0.5761], ["Mg", 0.9932, 0.2615, 0.8147], ["O", 0.2885, 0.0958, 0.8318], ["O", 0.2167, 0.263, 0.4907], ["O", 0.0761, 0.1373, 0.6274], ["O", 0.0263, 0.1553, 0.8639], ["Mg", 0.8539, 0.7945, 0.8295], ["Mg", 0.5851, 0.5108, 0.8456], ["Mg", 0.7399, 0.01, 0.8109], ["O", 0.2432, 0.7194, 0.4863], ["O", 0.3325, 0.1006, 0.6395], ["O", 0.3393, 0.5234, 0.5367], ["O", 0.1716, 0.1804, 0.98], ["Mg", 0.706, 0.5619, 0.703], ["O", 0.6205, 0.5993, 0.9823], ["O", 0.2711, 0.9956, 0.938], ["Mg", 0.8606, 0.1046, 0.9081], ["O", 0.5025, 0.2218, 0.8691], ["Mg", 0.9914, 0.0425, 0.6674], ["Mg", 0.1735, 0.2801, 0.6443], ["O", 0.2366, 0.7607, 0.5733], ["O", 0.2997, 0.7357, 0.8948], ["Mg", 0.6492, 0.1463, 0.5449]]}, "structure_after_r2scan": {"lattice_angstrom": [[11.106, 0.0, 0.0], [0.0, 11.106, 0.0], [0.0, 0.0, 31.933]], "sites_fractional": [["Si", 0.9749, 0.9715, 0.4283], ["Ge", 0.2611, 0.2772, 0.438], ["Si", 0.9739, 0.472, 0.4361], ["Ge", 0.2664, 0.7627, 0.4356], ["Si", 0.4707, 0.9809, 0.4358], ["Ge", 0.7764, 0.2467, 0.4357], ["Si", 0.4908, 0.4757, 0.4322], ["Ge", 0.7621, 0.7643, 0.4334], ["Si", 0.1185, 0.3773, 0.3927], ["Ge", 0.3728, 0.1284, 0.3945], ["Si", 0.1189, 0.8621, 0.3915], ["Ge", 0.3841, 0.6231, 0.3923], ["Si", 0.626, 0.3616, 0.393], ["Ge", 0.8822, 0.1188, 0.3864], ["Si", 0.6148, 0.8759, 0.3924], ["Ge", 0.8755, 0.6167, 0.3925], ["Si", 0.006, 0.2509, 0.3469], ["Ge", 0.2435, 0.9992, 0.3497], ["Si", 0.999, 0.7422, 0.3476], ["Ge", 0.2463, 0.502, 0.3488], ["Si", 0.5009, 0.2454, 0.3485], ["Ge", 0.741, 0.9982, 0.3472], ["Si", 0.5026, 0.7485, 0.3476], ["Ge", 0.7426, 0.4961, 0.3485], ["Si", 0.1223, 0.125, 0.3043], ["Ge", 0.3778, 0.375, 0.3043], ["Si", 0.1223, 0.625, 0.3043], ["Ge", 0.3778, 0.875, 0.3043], ["Si", 0.6223, 0.125, 0.3043], ["Ge", 0.8778, 0.375, 0.3043], ["Si", 0.6223, 0.625, 0.3043], ["Ge", 0.8778, 0.875, 0.3043], ["Si", 0.0027, 0.0, 0.2608], ["Ge", 0.2472, 0.25, 0.2608], ["Si", 0.0027, 0.5, 0.2608], ["Ge", 0.2472, 0.75, 0.2608], ["Si", 0.5027, 0.0, 0.2608], ["Ge", 0.7472, 0.25, 0.2608], ["Si", 0.5027, 0.5, 0.2608], ["Ge", 0.7472, 0.75, 0.2608], ["Si", 0.1223, 0.375, 0.2174], ["Ge", 0.3778, 0.125, 0.2174], ["Si", 0.1223, 0.875, 0.2174], ["Ge", 0.3778, 0.625, 0.2174], ["Si", 0.6223, 0.375, 0.2174], ["Ge", 0.8778, 0.125, 0.2174], ["Si", 0.6223, 0.875, 0.2174], ["Ge", 0.8778, 0.625, 0.2174], ["Si", 0.0027, 0.25, 0.1739], ["Ge", 0.2472, 0.0, 0.1739], ["Si", 0.0027, 0.75, 0.1739], ["Ge", 0.2472, 0.5, 0.1739], ["Si", 0.5027, 0.25, 0.1739], ["Ge", 0.7472, 0.0, 0.1739], ["Si", 0.5027, 0.75, 0.1739], ["Ge", 0.7472, 0.5, 0.1739], ["Si", 0.1223, 0.125, 0.1304], ["Ge", 0.3778, 0.375, 0.1304], ["Si", 0.1223, 0.625, 0.1304], ["Ge", 0.3778, 0.875, 0.1304], ["Si", 0.6223, 0.125, 0.1304], ["Ge", 0.8778, 0.375, 0.1304], ["Si", 0.6223, 0.625, 0.1304], ["Ge", 0.8778, 0.875, 0.1304], ["Si", 0.0005, 0.0065, 0.0858], ["Ge", 0.2444, 0.2502, 0.0865], ["Si", 0.008, 0.4995, 0.0883], ["Ge", 0.2484, 0.7486, 0.0857], ["Si", 0.5056, 0.9961, 0.084], ["Ge", 0.7523, 0.245, 0.0848], ["Si", 0.5006, 0.5035, 0.0893], ["Ge", 0.7443, 0.7541, 0.0873], ["Si", 0.1043, 0.3626, 0.0431], ["Ge", 0.3861, 0.1311, 0.0418], ["Si", 0.1243, 0.8867, 0.0426], ["Ge", 0.3987, 0.639, 0.0435], ["Si", 0.6206, 0.3765, 0.047], ["Ge", 0.8895, 0.1316, 0.0363], ["Si", 0.6187, 0.8618, 0.0381], ["Ge", 0.8892, 0.6376, 0.0474], ["Si", 0.0148, 0.1947, 0.9765], ["Ge", 0.2348, 0.0338, 0.9977], ["Si", 0.9874, 0.7799, 0.0004], ["Ge", 0.2671, 0.4802, 0.0159], ["Si", 0.4811, 0.2873, 0.0009], ["Ge", 0.769, 0.9762, 0.9995], ["Si", 0.5492, 0.734, 0.9818], ["Ge", 0.7405, 0.5212, 0.01], ["O", 0.05, 0.5237, 0.8965], ["O", 0.0097, 0.2349, 0.5406], ["Mg", 0.0178, 0.5259, 0.956], ["O", 0.5474, 0.5169, 0.4763], ["O", 0.8335, 0.9356, 0.8789], ["Mg", 0.931, 0.5766, 0.5314], ["Mg", 0.0687, 0.2725, 0.7197], ["Mg", 0.1999, 0.0898, 0.5935], ["O", 0.2251, 0.0071, 0.5403], ["Mg", 0.5899, 0.1279, 0.9153], ["Mg", 0.3565, 0.7009, 0.5373], ["Mg", 0.6458, 0.6123, 0.6233], ["O", 0.8269, 0.5061, 0.9612], ["O", 0.3827, 0.8499, 0.816], ["O", 0.8243, 0.4607, 0.7282], ["O", 0.5394, 0.1078, 0.6763], ["O", 0.1945, 0.6022, 0.8224], ["Mg", 0.4031, 0.4861, 0.5952], ["Mg", 0.4436, 0.4081, 0.5114], ["O", 0.414, 0.7687, 0.9649], ["Mg", 0.3181, 0.2334, 0.8553], ["Mg", 0.9063, 0.6055, 0.744], ["Mg", 0.1051, 0.8627, 0.5462], ["Mg", 0.698, 0.8272, 0.7423], ["O", 0.1135, 0.3128, 0.7767], ["O", 0.7412, 0.2167, 0.8955], ["O", 0.4674, 0.8317, 0.6297], ["O", 0.2052, 0.5348, 0.9653], ["Mg", 0.8566, 0.309, 0.5231], ["Mg", 0.9353, 0.814, 0.9129], ["O", 0.7154, 0.0012, 0.7308], ["Mg", 0.3994, 0.9752, 0.5313], ["O", 0.8335, 0.6865, 0.8859], ["Mg", 0.7106, 0.0708, 0.6718], ["O", 0.7717, 0.2322, 0.6921], ["Mg", 0.2844, 0.4216, 0.9254], ["Mg", 0.8493, 0.8639, 0.5752], ["Mg", 0.1683, 0.5278, 0.682], ["O", 0.6813, 0.823, 0.8044], ["O", 0.0452, 0.3859, 0.6727], ["O", 0.561, 0.0734, 0.7986], ["Mg", 0.6547, 0.5819, 0.5186], ["O", 0.8793, 0.8585, 0.9775], ["O", 0.8927, 0.951, 0.7937], ["Mg", 0.6784, 0.3908, 0.5782], ["O", 0.3721, 0.3005, 0.7986], ["O", 0.72, 0.9529, 0.5405], ["O", 0.209, 0.2837, 0.8987], ["O", 0.2496, 0.2678, 0.589], ["O", 0.524, 0.0177, 0.4816], ["Mg", 0.3853, 0.8856, 0.9187], ["O", 0.1088, 0.6719, 0.6506], ["O", 0.0025, 0.1086, 0.7232], ["O", 0.9216, 0.6525, 0.8036], ["Mg", 0.0863, 0.7075, 0.7913], ["O", 0.7193, 0.0267, 0.9494], ["O", 0.0873, 0.6128, 0.7374], ["O", 0.5337, 0.301, 0.547], ["Mg", 0.3515, 0.6222, 0.8506], ["Mg", 0.1186, 0.76, 0.7014], ["O", 0.9918, 0.8755, 0.6953], ["O", 0.7889, 0.4743, 0.5347], ["Mg", 0.6212, 0.315, 0.6692], ["Mg", 0.6785, 0.8967, 0.9072], ["O", 0.7848, 0.7063, 0.7109], ["O", 0.6336, 0.7634, 0.9402], ["O", 0.9986, 0.081, 0.9442], ["Mg", 0.5921, 0.8452, 0.5855], ["O", 0.7216, 0.4502, 0.6423], ["O", 0.383, 0.3847, 0.4506], ["O", 0.9093, 0.3768, 0.8517], ["Mg", 0.2714, 0.2165, 0.7593], ["O", 0.5493, 0.6197, 0.6762], ["O", 0.7659, 0.178, 0.4867], ["Mg", 0.3245, 0.8801, 0.7568], ["O", 0.0779, 0.5037, 0.5564], ["Mg", 0.128, 0.6675, 0.8762], ["Mg", 0.1605, 0.1027, 0.9049], ["O", 0.3718, 0.3784, 0.9841], ["O", 0.513, 0.8411, 0.7387], ["Mg", 0.2505, 0.7049, 0.9542], ["Mg", 0.9233, 0.1349, 0.5848], ["O", 0.6726, 0.4612, 0.8943], ["O", 0.0187, 0.0424, 0.469], ["O", 0.3119, 0.479, 0.73], ["O", 0.5661, 0.5485, 0.5735], ["O", 0.7363, 0.7615, 0.6112], ["O", 0.0518, 0.7213, 0.958], ["Mg", 0.3889, 0.2069, 0.6745], ["Mg", 0.0877, 0.6453, 0.5926], ["O", 0.5245, 0.9685, 0.8939], ["Mg", 0.5276, 0.0288, 0.7379], ["O", 0.3455, 0.0554, 0.7416], ["Mg", 0.1844, 0.4853, 0.7734], ["Mg", 0.6174, 0.8711, 0.5009], ["O", 0.4803, 0.5954, 0.8077], ["O", 0.282, 0.8338, 0.6938], ["Mg", 0.4467, 0.0036, 0.8403], ["Mg", 0.4657, 0.7686, 0.6863], ["O", 0.2286, 0.2273, 0.6979], ["Mg", 0.836, 0.1298, 0.7392], ["Mg", 0.1134, 0.1192, 0.5103], ["Mg", 0.7176, 0.6128, 0.9244], ["O", 0.318, 0.5586, 0.642], ["O", 0.0264, 0.5432, 0.4759], ["O", 0.5688, 0.4025, 0.7215], ["Mg", 0.9131, 0.551, 0.8551], ["O", 0.9734, 0.314, 0.9482], ["Mg", 0.9779, 0.9821, 0.8443], ["Mg", 0.046, 0.3395, 0.8895], ["Mg", 0.8595, 0.017, 0.5043], ["O", 0.8613, 0.8922, 0.4496], ["O", 0.1511, 0.8661, 0.7763], ["O", 0.882, 0.3658, 0.4539], ["O", 0.0579, 0.8298, 0.8628], ["Mg", 0.2816, 0.7372, 0.6329], ["O", 0.6257, 0.3764, 0.8082], ["O", 0.4873, 0.8154, 0.5359], ["O", 0.9701, 0.7354, 0.5569], ["Mg", 0.4256, 0.2277, 0.5873], ["Mg", 0.4519, 0.4461, 0.769], ["Mg", 0.2236, 0.8836, 0.84], ["Mg", 0.8657, 0.3852, 0.6731], ["O", 0.3624, 0.8884, 0.4486], ["Mg", 0.5263, 0.235, 0.8149], ["Mg", 0.5201, 0.7629, 0.7961], ["O", 0.4138, 0.4832, 0.8873], ["Mg", 0.4303, 0.4877, 0.6831], ["Mg", 0.245, 0.0209, 0.6923], ["O", 0.7084, 0.7262, 0.4841], ["Mg", 0.0122, 0.9482, 0.751], ["O", 0.462, 0.3365, 0.6392], ["O", 0.8269, 0.9816, 0.6384], ["O", 0.9683, 0.9851, 0.5526], ["Mg", 0.4606, 0.0025, 0.6319], ["Mg", 0.5287, 0.3622, 0.9101], ["O", 0.7701, 0.2293, 0.5737], ["Mg", 0.8026, 0.3613, 0.9243], ["O", 0.5504, 0.2524, 0.9582], ["Mg", 0.8407, 0.8094, 0.6634], ["Mg", 0.7549, 0.3033, 0.8426], ["Mg", 0.1458, 0.3439, 0.5476], ["O", 0.8111, 0.2182, 0.7897], ["Mg", 0.1749, 0.5656, 0.5093], ["Mg", 0.7173, 0.3473, 0.7552], ["O", 0.4963, 0.0625, 0.5756], ["Mg", 0.9788, 0.2524, 0.8122], ["O", 0.2742, 0.0518, 0.8565], ["O", 0.2162, 0.2582, 0.4905], ["O", 0.0561, 0.129, 0.6273], ["O", 0.0116, 0.1449, 0.862], ["Mg", 0.8342, 0.7863, 0.8313], ["Mg", 0.5675, 0.4994, 0.8469], ["Mg", 0.7223, 0.0016, 0.8003], ["O", 0.2367, 0.7172, 0.4875], ["O", 0.3103, 0.075, 0.64], ["O", 0.3285, 0.5164, 0.5375], ["O", 0.1593, 0.1782, 0.987], ["Mg", 0.6867, 0.5496, 0.7031], ["O", 0.608, 0.593, 0.9856], ["O", 0.2573, 0.985, 0.9454], ["Mg", 0.8587, 0.0939, 0.908], ["O", 0.4876, 0.2228, 0.8741], ["Mg", 0.9739, 0.0303, 0.667], ["Mg", 0.1505, 0.2739, 0.6417], ["O", 0.225, 0.753, 0.5749], ["O", 0.2806, 0.7438, 0.8934], ["Mg", 0.6393, 0.1377, 0.543]]}, "definitions": "The barrier for holes is the channel's valence edge less the insulator's, and that for electrons is the insulator's conduction edge less the channel's. By our own rule, the glass's valence edge passes over one filled level for every 20 anions, which in oxides usually puts it 0.2 to 0.7 eV under the highest, and with nitrogen can put it further. Its conduction edge passes over up to as many empty levels that are spread over fewer than ten atoms.", "run_times": ["r²SCAN and HSE06 on the channel's crystal in our DFT code (8 atoms): 40 s on 16 vCPUs (AMD EPYC).", "melt, quench and vibrations of the glass with PET-MAD, 6 runs (132 atoms): 2,167 to 2,276 s each on 4 vCPUs (AMD EPYC).", "r²SCAN relaxation of the glass in our DFT code, 6 runs (132 atoms): 111 to 925 s each on 16 vCPUs (AMD EPYC, Intel Xeon).", "levels of the glass in our DFT code, once with HSE06 and twice with dielectric-dependent PBE0, 6 runs (132 atoms): 323 to 548 s each on 16 vCPUs (AMD EPYC).", "melt and quench of the insulator on the channel with PET-MAD, 10 runs (256 atoms): 712 to 1,393 s each on 16 vCPUs (AMD EPYC, Intel Xeon).", "r²SCAN relaxation of the stack in our DFT code, 10 runs (256 atoms): 163 to 474 s each on 16 vCPUs (AMD EPYC, Intel Xeon)."]}